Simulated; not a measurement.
{"formula": "C14H10N4O4", "space_group": "P-1", "property": "band gap", "method": {"name": "HSE06, without phonons or spin–orbit coupling, but for the values that name the coupling", "program": "dft", "known_error": "In our tests on crystals of molecules or rare-gas atoms, HSE06's gap was 2 to 4.6 eV narrower than our G₀W₀'s and 3.8 narrower than one measured band gap, though 0.3 above one edge of absorption."}, "notes": ["Coordinates of k are in the reciprocal axes of the conventional cell."], "values": {"band_gap_eV": 4.13, "gap_type": "direct", "valence_top_at": "zone-boundary point k = (0.5, 0.5, 0)", "conduction_bottom_at": "zone-boundary point k = (0.5, 0.5, 0)", "least_direct_gap_eV": 4.13, "band_gap_with_spin_orbit_eV": 4.13}, "structure": {"cell": {"a": 3.592, "b": 7.503, "c": 12.216, "alpha": 78.19, "beta": 83.83, "gamma": 82.75}, "sites": [["C", "2i", 0.0244, 0.0262, 0.3231], ["C", "2i", 0.0247, 0.2529, 0.7866], ["C", "2i", 0.1179, 0.7079, 0.3184], ["C", "2i", 0.1336, 0.0711, 0.8318], ["C", "2i", 0.1419, 0.8495, 0.3753], ["C", "2i", 0.2497, 0.5243, 0.3666], ["C", "2i", 0.4566, 0.5987, 0.9671], ["H", "2i", 0.0412, 0.142, 0.3621], ["H", "2i", 0.055, 0.3592, 0.8318], ["H", "2i", 0.2475, 0.0322, 0.913], ["H", "2i", 0.2556, 0.8209, 0.4563], ["H", "2i", 0.2291, 0.7399, 0.8349], ["O", "2i", 0.3008, 0.6021, 0.8746], ["O", "2i", 0.4704, 0.269, 0.9994], ["N", "2i", 0.1088, 0.9354, 0.7782], ["N", "2i", 0.3655, 0.3765, 0.405]], "relaxed_in": "r²SCAN+rVV10", "starting_structure": "a measured one from the Crystallography Open Database"}, "ground_state": {"method": "r²SCAN+rVV10", "program": "dft", "energy_above_hull_meV_per_atom": 279, "band_gap_eV": 2.82, "magnetic_order": "none"}, "notes_on_the_results": {"notes": ["The valence bands are as high at the zone-boundary point k = (0.5, 0.5, 0.5), to within 0.01 eV.", "Spin–orbit coupling doesn't change the gap in r²SCAN on this structure, and so is taken not to change HSE06's.", "The remaining notes are on the crystal's structure and ground state.", "Its volume ends 5% smaller than in the measured structure from which it began. The calculation leaves out thermal and zero-point expansion."]}, "run_times": {"this_property": ["HSE06 single point with band energies (32 atoms, 32 k-points, bands at 8 k-points): 25 s on 16 vCPUs (AMD EPYC).", "r²SCAN single point, 2 runs (32 atoms): 6 s (32 k-points) and 12 s (144 k-points) on 16 vCPUs (AMD EPYC).", "r²SCAN single point with band energies, 3 runs (32 atoms, 32 k-points): from 7 s (bands at 30 k-points) to 13 s (bands at 68 k-points) on 16 vCPUs (AMD EPYC), summing to 33 s.", "r²SCAN+SOC single point with band energies (32 atoms, 32 k-points, with a search for the band edges over many further k-points): 22 s on 16 vCPUs (AMD EPYC).", "Together these used 26 vCPU-minutes.", "Of these, the runs added for a study of the band edges with spin–orbit coupling (methods run: r²SCAN, r²SCAN+SOC) used 19 vCPU-minutes.", "A calculation may also rest on runs that weren't added for it."]}}